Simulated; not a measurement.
{"series": "The ions of M(C4H6)(CO)3, in the gas", "what_changes": "the central atom, M", "about": "These values are gathered from the members' own records, and the series may have further members that aren't given here. A pair of members is compared in the methods that have both. The methods disagree on it if two put it in opposite orders, each by more than any stated margin, and it's otherwise too close to tell if one is within that margin. Signs are counted likewise. A percentage is null where the mean size is within the margin. Agreement between methods doesn't show that they're right.", "quantities": [{"quantity": "the vertical ionisation energy, in eV", "methods_and_checks": ["Single points in PySCF, in a triple-zeta basis with diffuse functions (quadruple zeta for CCSD(T)), on ωB97X-D3(BJ) structures, with a shared spin–orbit shift and, unless the value is vertical, zero-point energy. A member may never have been made. The check that follows covers only the members that are marked as within it. On 24 measured vertical ionisation energies of transition metals' compounds (d⁰ and d¹⁰ halides and oxides, metallocenes and two carbonyls), ωB97M-V is off by a mean of 0.22 eV (2.3%), which passes the limit of 5% that was set beforehand, as do its trends."], "members": [{"member": "Mo(C4H6)(CO)3", "ωB97M-V": 7.54, "PBE0-D3(BJ)": 7.74, "r²SCAN-D4": 7.81, "B2GP-PLYP-D3(BJ)": 7.87}, {"member": "Fe(C4H6)(CO)3", "ωB97M-V": 7.98, "PBE0-D3(BJ)": 8.05, "r²SCAN-D4": 8.25, "B2GP-PLYP-D3(BJ)": 8.83}, {"member": "Ru(C4H6)(CO)3", "ωB97M-V": 8.3, "PBE0-D3(BJ)": 8.35, "r²SCAN-D4": 8.37, "B2GP-PLYP-D3(BJ)": 8.57}], "agreement": {"margin": 0.05, "all methods": {"on_each_member's_sign": {"agree": 3, "disagree": 0}, "on_each_pair's_order": {"agree": 2, "disagree": 1}}, "PBE0-D3(BJ) against ωB97M-V": {"on_each_member's_sign": {"agree": 3, "disagree": 0}, "on_each_pair's_order": {"agree": 3, "disagree": 0}, "mean_difference": 0.107, "mean_absolute_difference_as_percent_of_the_mean_size": 1.3, "mean_absolute_difference_in_changes_between_members_as_percent_of_their_mean_size": 19.7}, "r²SCAN-D4 against ωB97M-V": {"on_each_member's_sign": {"agree": 3, "disagree": 0}, "on_each_pair's_order": {"agree": 3, "disagree": 0}, "mean_difference": 0.203, "mean_absolute_difference_as_percent_of_the_mean_size": 2.6, "mean_absolute_difference_in_changes_between_members_as_percent_of_their_mean_size": 26.3}, "B2GP-PLYP-D3(BJ) against ωB97M-V": {"on_each_member's_sign": {"agree": 3, "disagree": 0}, "on_each_pair's_order": {"agree": 2, "disagree": 1}, "mean_difference": 0.483, "mean_absolute_difference_as_percent_of_the_mean_size": 6.1, "mean_absolute_difference_in_changes_between_members_as_percent_of_their_mean_size": 76.3}}}, {"quantity": "the adiabatic ionisation energy, in eV", "methods_and_checks": ["Single points in PySCF, in a triple-zeta basis with diffuse functions (quadruple zeta for CCSD(T)), on ωB97X-D3(BJ) structures, with a shared spin–orbit shift and, unless the value is vertical, zero-point energy. A member may never have been made. Each ion has the lowest form that any start reached. Other isomers weren't searched for, and may lie lower. The check that follows covers only the members that are marked as within it. On 23 measured adiabatic ionisation energies of transition metals' compounds (small oxides, carbonyls, Cp compounds and three monofluorides), ωB97M-V is off by a mean of 0.22 eV (2.9%), which passes the limit of 5% that was set beforehand, as do its trends."], "members": [{"member": "Mo(C4H6)(CO)3", "ωB97M-V": 7.18, "PBE0-D3(BJ)": 7.47, "r²SCAN-D4": 7.58, "B2GP-PLYP-D3(BJ)": 7.62}, {"member": "Fe(C4H6)(CO)3", "ωB97M-V": 7.27, "PBE0-D3(BJ)": 7.49, "r²SCAN-D4": 7.8, "B2GP-PLYP-D3(BJ)": 8.4}, {"member": "Ru(C4H6)(CO)3", "ωB97M-V": 7.54, "PBE0-D3(BJ)": 7.66, "r²SCAN-D4": 7.73, "B2GP-PLYP-D3(BJ)": 7.88}], "agreement": {"margin": 0.05, "all methods": {"on_each_member's_sign": {"agree": 3, "disagree": 0}, "on_each_pair's_order": {"agree": 1, "disagree": 1, "too_close_to_tell": 1}}, "PBE0-D3(BJ) against ωB97M-V": {"on_each_member's_sign": {"agree": 3, "disagree": 0}, "on_each_pair's_order": {"agree": 2, "disagree": 0, "too_close_to_tell": 1}, "mean_difference": 0.21, "mean_absolute_difference_as_percent_of_the_mean_size": 2.9, "mean_absolute_difference_in_changes_between_members_as_percent_of_their_mean_size": 47.2}, "r²SCAN-D4 against ωB97M-V": {"on_each_member's_sign": {"agree": 3, "disagree": 0}, "on_each_pair's_order": {"agree": 2, "disagree": 1}, "mean_difference": 0.373, "mean_absolute_difference_as_percent_of_the_mean_size": 5.1, "mean_absolute_difference_in_changes_between_members_as_percent_of_their_mean_size": 94.4}, "B2GP-PLYP-D3(BJ) against ωB97M-V": {"on_each_member's_sign": {"agree": 3, "disagree": 0}, "on_each_pair's_order": {"agree": 2, "disagree": 1}, "mean_difference": 0.637, "mean_absolute_difference_as_percent_of_the_mean_size": 8.7, "mean_absolute_difference_in_changes_between_members_as_percent_of_their_mean_size": 219.4}}}, {"quantity": "the adiabatic electron affinity, in eV", "methods_and_checks": ["Single points in PySCF, in a triple-zeta basis with diffuse functions (quadruple zeta for CCSD(T)), on ωB97X-D3(BJ) structures, with a shared spin–orbit shift and, unless the value is vertical, zero-point energy. A member may never have been made. Each ion has the lowest form that any start reached. Other isomers weren't searched for, and may lie lower. The check that follows covers only the members that are marked as within it. On 36 measured adiabatic electron affinities of transition metals' compounds (mostly oxides and carbonyls, with only two halides), ωB97M-V is off by a mean of 0.20 eV (9.8%), which passes the limit of 12% that was set beforehand, as do its trends."], "members": [{"member": "Mo(C4H6)(CO)3", "ωB97M-V": 1.59, "PBE0-D3(BJ)": 1.72, "r²SCAN-D4": 1.79, "B2GP-PLYP-D3(BJ)": 1.7}, {"member": "Fe(C4H6)(CO)3", "note": "Fe(C4H6)(CO)3⁻ has 2 stretched or broken Fe–C bonds (2.93, 4.04 Å). So this value isn't comparable with an intact ion's. The double hybrid lies 1.21 eV outside the other functionals' range for this value. Either side may be wrong, as where one determinant describes a species badly. In the reference determinant of B2GP-PLYP-D3(BJ), Fe(C4H6)(CO)3⁻ is a mixture of spins (⟨S²⟩ is 1.91, against 0.75 for a pure doublet), which makes B2GP-PLYP-D3(BJ) less sure.", "ωB97M-V": 0.66, "PBE0-D3(BJ)": 0.95, "r²SCAN-D4": 1.05, "B2GP-PLYP-D3(BJ)": -0.55}, {"member": "Ru(C4H6)(CO)3", "note": "Ru(C4H6)(CO)3⁻ has 1 stretched or broken Ru–C bond (4.15 Å). So this value isn't comparable with an intact ion's.", "ωB97M-V": 0.3, "PBE0-D3(BJ)": 0.56, "r²SCAN-D4": 0.73, "B2GP-PLYP-D3(BJ)": 0.55}], "agreement": {"margin": 0.05, "all methods": {"on_each_member's_sign": {"agree": 2, "disagree": 1}, "on_each_pair's_order": {"agree": 2, "disagree": 1}}, "PBE0-D3(BJ) against ωB97M-V": {"on_each_member's_sign": {"agree": 3, "disagree": 0}, "on_each_pair's_order": {"agree": 3, "disagree": 0}, "mean_difference": 0.227, "mean_absolute_difference_as_percent_of_the_mean_size": 26.7, "mean_absolute_difference_in_changes_between_members_as_percent_of_their_mean_size": 12.4}, "r²SCAN-D4 against ωB97M-V": {"on_each_member's_sign": {"agree": 3, "disagree": 0}, "on_each_pair's_order": {"agree": 3, "disagree": 0}, "mean_difference": 0.34, "mean_absolute_difference_as_percent_of_the_mean_size": 40.0, "mean_absolute_difference_in_changes_between_members_as_percent_of_their_mean_size": 17.8}, "B2GP-PLYP-D3(BJ) against ωB97M-V": {"on_each_member's_sign": {"agree": 2, "disagree": 1}, "on_each_pair's_order": {"agree": 2, "disagree": 1}, "mean_difference": -0.283, "mean_absolute_difference_as_percent_of_the_mean_size": 61.6, "mean_absolute_difference_in_changes_between_members_as_percent_of_their_mean_size": 113.2}}}, {"quantity": "the peak of the total cross section for ionisation by electrons, in Å²", "methods_and_checks": ["The binary-encounter-Bethe (BEB) model, on PySCF's Hartree–Fock orbitals with its threshold moved to DFT's ionisation energy, or on G₀W₀'s levels from ωB97X-D3(BJ). Both have core potentials beyond Ne. On 1 measured peak cross section of a transition metal's compound, BEB on Hartree–Fock's levels is off by 0.30 Å² (2.0%), but that is too few to judge."], "members": [{"member": "Mo(C4H6)(CO)3", "BEB on Hartree–Fock's levels": 22.7, "BEB on G₀W₀'s levels": 26.0}, {"member": "Fe(C4H6)(CO)3", "BEB on Hartree–Fock's levels": 19.1, "BEB on G₀W₀'s levels": 23.1}, {"member": "Ru(C4H6)(CO)3", "BEB on Hartree–Fock's levels": 21.4, "BEB on G₀W₀'s levels": 25.4}], "agreement": {"BEB on G₀W₀'s levels against BEB on Hartree–Fock's levels": {"on_each_member's_sign": {"agree": 3, "disagree": 0}, "on_each_pair's_order": {"agree": 3, "disagree": 0}, "mean_difference": 3.77, "mean_absolute_difference_as_percent_of_the_mean_size": 17.9, "mean_absolute_difference_in_changes_between_members_as_percent_of_their_mean_size": 19.4}}}, {"quantity": "the mean static electronic polarisability, in Å³", "methods_and_checks": ["ωB97M-V without its VV10 term, in PySCF, with all electrons in x2c-TZVPPall and diffuse functions. The polarisability is the electronic part alone, from the dipole in small static fields. The check that follows covers only the members that are marked as within it. On 16 measured polarisabilities (of hydrides, halides, three metallocenes and OsO4), ωB97M-V is off by a mean of 0.31 Å³ (3.6%), which passes the limit of 6% that was set beforehand, as do its trends."], "members": [{"member": "Mo(C4H6)(CO)3", "ωB97M-V": 20.9}, {"member": "Fe(C4H6)(CO)3", "ωB97M-V": 17.4}, {"member": "Ru(C4H6)(CO)3", "ωB97M-V": 18.6}]}]}